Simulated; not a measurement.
{"formula": "ScV2Pd9", "space_group": "P4/mmm", "property": "magnetic ground state among collinear orders", "method": {"name": "r²SCAN", "program": "dft", "known_error": "On metals of V to Ni other than oxides and halides in our tests, it told rightly whether a magnet has a net moment or is an antiferromagnet in 82 of 96, made strong magnets' net moments 14% too large on average, and gave moments to 13 of 22 that have no magnetic order. Its competing phases and elements may have used any of our builds. Put on one zero, their energies agreed within 0.13 meV per atom in nine of ten, but about one magnetic run in fifty ended in another state."}, "notes": ["The moments are spins alone, and a site's is that within a sphere whose radius is about 0.4 of its atom's shortest bond.", "Plain r²SCAN's moments in the antiferromagnetic metals that we tested were about right where the measured ones are large, but 1 to 2 μB too high where those are about 2 μB or less. Plain r²SCAN also gives moments, small or large, to many metals that have no magnetic order."], "caution": "Some of these results are doubtful; see the notes after them.", "structure": {"cell": {"a": 3.897, "c": 11.811}, "sites": [["Sc", "1a", 0, 0, 0], ["V", "2g", 0, 0, 0.3332], ["Pd", "1c", 0.5, 0.5, 0], ["Pd", "2e", 0, 0.5, 0.5], ["Pd", "2h", 0.5, 0.5, 0.3364], ["Pd", "4i", 0, 0.5, 0.1736]], "relaxed_in": "r²SCAN", "starting_structure": "a calculated one from the Alexandria database"}, "values": {"magnetic_order": "antiferromagnetic", "kind_of_order_is_decided_in_this_method": true, "net_moment_μB_per_formula_unit": 0.0, "site_moments_μB": {"V": [1.72, -1.72]}, "list_of_orders": [{"order": "spins opposed in all of the V–V pairs at 3.89 Å, all at 3.93 Å and all at 7.88 Å", "energy_meV_per_magnetic_atom": -35}, {"order": "spins opposed in none of the V–V pairs at 3.89 Å, all at 3.93 Å and all at 7.88 Å", "energy_meV_per_magnetic_atom": -31}, {"order": "spins opposed in none of the V–V pairs at 3.89 Å, all at 3.93 Å and none at 7.88 Å", "energy_meV_per_magnetic_atom": -28}, {"order": "the ground state's order (spins opposed in all of the V–V pairs at 3.89 Å, all at 3.93 Å and none at 7.88 Å)", "energy_meV_per_magnetic_atom": -24}, {"order": "parallel spins", "energy_meV_per_magnetic_atom": 0}]}, "ground_state": {"method": "r²SCAN", "program": "dft", "energy_above_hull_meV_per_atom": 2}, "notes_on_the_results": {"notes": ["By their coarse meshes of k-points, the list's energies can be several meV off.", "Spins are opposed in all of the V–V pairs at 3.90 Å and in all at 3.94 Å.", "This is the lowest state found from 13 collinear starts. The list's distances and energies, per V, are from rougher runs with fewer k-points, on the structure relaxed from parallel spins. With the two compared states relaxed and with the full k-points, this state lies 41 meV per V below parallel spins. The order that is lowest in the list ends 3.5 meV per V above this one. The list leaves out further states, from −24 up."]}}